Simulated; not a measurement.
{"formula": "Rb2Pu3VO12", "space_group": "C2/m", "property": "Bader charges", "method": {"name": "r²SCAN+U (U = 1 eV on Pu and 1 eV on V), with Bader's analysis of the density", "program": "our DFT code", "known_error": "In our tests on over 100 crystals, our DFT code's and VASP's mean charges of an element differed by 0.01 e in the median, and by about 0.3 e at most, in perchlorates, where our DFT code's match a calculation with all the electrons."}, "notes": ["Sites are numbered by element in the order of the structure's list, and are given only where an element's atoms differ by 0.05 e or more.", "A Bader charge is not an oxidation state: in a salt it's usually smaller, and in an alloy it also counts how the atoms share the space.", "Our own script averages the atoms' charges, and gives any maximum of the density on a bond between two like atoms of a non-metal or metalloid to those atoms.", "The values leave out spin–orbit coupling.", "The remaining notes are on the crystal's structure and ground state.", "With spin–orbit coupling a gap in r²SCAN+U is usually too narrow, so it needn't be nearer the real one than the gap without.", "r²SCAN+U can choose the wrong magnetic order, or give one to a crystal that really has none.", "With a U, an order of the d orbitals can distort a crystal far more than it really does."], "caution": "The crystal's structure or ground state is in some doubt; see the notes after the results.", "values": {"mean_charges_e": {"Rb": 0.92, "Pu": 2.68, "V": 2.39, "O": -1.02}, "charges_of_unlike_sites_e": {"Pu1": 2.6, "Pu2": 2.72, "O1": -0.97, "O2": -1.07, "O3": -1.04, "O4": -1.01}, "mean_basin_volumes_Å3": {"Rb": 30.9, "Pu": 14.5, "V": 6.3, "O": 16.2}}, "structure": {"cell": {"a": 12.866, "b": 7.778, "c": 7.359, "beta": 122.01}, "sites": [["Rb", "4i", 0.3799, 0, 0.1744], ["Pu", "2a", 0, 0, 0], ["Pu", "4f", 0.25, 0.25, 0.5], ["V", "2c", 0, 0, 0.5], ["O", "4i", 0.061, 0, 0.819], ["O", "4i", 0.3252, 0, 0.546], ["O", "8j", 0.1099, 0.1666, 0.552], ["O", "8j", 0.1468, 0.2045, 0.1977]], "relaxed_in": "r²SCAN+U (U = 1 eV on Pu and 1 eV on V)", "starting_structure": "a calculated one from the Alexandria database"}, "ground_state": {"method": "r²SCAN+U", "program": "our DFT code", "energy_above_hull_meV_per_atom": 167, "magnetic_order": "ferromagnetic"}, "notes_on_the_results": {"notes": ["The remaining notes are on the crystal's structure and ground state.", "The crystal's relaxation began in space group R-3m with 18 atoms in the primitive cell, and didn't keep that symmetry.", "The ground state's moments on plutonium are the spins alone, without the orbital moments that spin–orbit coupling brings. The real moments on plutonium, and their order, may be quite different, or they may vanish."]}, "run_times": {"this_property": ["Our DFT code, r²SCAN+U single point with Bader charges (18 atoms, 144 k-points, spin-polarised): 33 s on 16 vCPUs (AMD EPYC)."]}}